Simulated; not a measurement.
{"formula": "NbV3Ru2", "space_group": "Cmmm", "property": "Mössbauer parameters", "of": {"nucleus": "99Ru"}, "method": {"name": "r²SCAN", "program": "dft", "known_error": "In our tests its isomer shifts missed 11 measured ones by 0.06 mm/s on average, of a range of 1.9."}, "notes": ["The parameters are for atoms at rest. Velocities are for the γ ray of 89.4 keV. The coupling is eQVzz, for the excited level's tabulated quadrupole moment Q of +231 mb (Stone, IAEA, INDC(NDS)-0833, 2021).", "The isomer shift is against Ru metal, from the density at the nucleus by a straight line that is fitted to the measured shifts of 11 sites. Four of those are complex ions, which we calculated in salts of our own choice. We haven't compared this nucleus's calculated couplings with measured ones."], "structure": {"cell": {"a": 4.29, "b": 12.955, "c": 3.017}, "sites": [["Nb", "2a", 0, 0, 0], ["V", "2c", 0.5, 0, 0.5], ["V", "4j", 0, 0.1688, 0.5], ["Ru", "4i", 0, 0.3303, 0]], "relaxed_in": "r²SCAN", "starting_structure": "a calculated one from the Alexandria database"}, "values": {"sites": {"Ru": {"isomer_shift_mm_per_s": 0.1, "quadrupole_coupling_mm_per_s": 0.33, "Vzz_1e21_V_per_m2": 4.23, "asymmetry": 0.17, "Vzz_axis": "along c"}}}, "ground_state": {"method": "r²SCAN", "program": "dft", "energy_above_hull_meV_per_atom": 58, "magnetic_order": "none"}, "notes_on_the_results": {"notes": ["By Löwdin's projections, Ru's d orbitals hold 7.32 electrons, and dxy + dx²−y² − (dxz + dyz)/2 − dz² is +0.04, with z along the axis of Vzz. These counts move charge from anions to cations, so they compare only between sites with like neighbours, and to about 0.03 electron. A positive imbalance makes Vzz more positive, but uneven p orbitals, which aren't counted, often outweigh it."]}, "run_times": {"this_property": ["r²SCAN single point with electric field gradients (6 atoms, 4,800 k-points): 21 s on 16 vCPUs (AMD EPYC).", "r²SCAN single point with electric field gradients (6 atoms, 2,100 k-points): 31 s on 4 vCPUs (AMD EPYC).", "r²SCAN single point (6 atoms, 1,080 k-points): 26 s on 4 vCPUs (AMD EPYC).", "Together these used 9.4 vCPU-minutes."]}}